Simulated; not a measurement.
{"formula": "AuOF", "space_group": "R-3", "property": "point defect", "of": {"defect": "Cl on O's site"}, "method": {"name": "HSE06 supercell at one k-point, with the atoms held where r²SCAN left them after a search in PBEsol, and corrected for its size, with a higher spin's energy counted from its closed shell's by a second code", "program": "VASP 6.6.1, with our DFT code for the band gap and the permittivities, our DFT code for the energy of a higher spin against its closed shell, and pydefect 0.10.1 for the correction", "known_error": "Twenty donors' levels were 0.13 eV from measured ones on average, but the eight deeper than 0.1 eV were 0.3 off and the worst 1.2. None of those checks against measurement had a state whose energy was counted from its closed shell's by a second code, as one is here."}, "notes": ["Charges from +1 to −3 were calculated, in a supercell of 72 atoms whose images lie 11.3 Å apart. There, at one mean-value k-point, away from Γ, VASP relaxed 17 defect structures with PBEsol, and then, with r²SCAN, the best at each charge that the defect held. A relaxation stops, often at its first step in the second functional, once it is predicted to gain under 4 meV more in the first or 8 meV in the second, and that gain is counted. One that runs out of steps may have up to 50 meV left. The size correction (after Kumagai and Oba) uses a static permittivity of 4.9 to 5.1 by axis.", "The remaining notes are on the crystal's structure and ground state.", "In our tests on compounds of Rh, Ir, Pd, Pt or Au with oxygen or a halogen, the gap in r²SCAN was typically 30 to 50% narrower than HSE06's, which may itself be too wide."], "caution": "Some of these results are doubtful; see the notes after them.", "values": {"host_band_gap_eV": 3.23, "stable_charges": [1, 0, -1], "transition_levels": [{"charges": "+1/0", "above_valence_band_eV": 2.3, "below_conduction_band_eV": 0.93}, {"charges": "0/-1", "above_valence_band_eV": 2.7, "below_conduction_band_eV": 0.52}]}, "structure": {"cell": {"a": 13.35, "c": 6.239}, "sites": [["Au", "18f", 0.0537, 0.4658, 0.1795], ["O", "18f", 0.0054, 0.5837, 0.1201], ["F", "18f", 0.0725, 0.2136, 0.7899]], "relaxed_in": "r²SCAN", "starting_structure": "a guess, made by putting other elements into another crystal's structure, and relaxing or resizing it with learned potentials"}, "ground_state": {"method": "r²SCAN", "program": "our DFT code", "energy_above_hull_meV_per_atom": 0, "magnetic_order": "none"}, "notes_on_the_results": {"notes": ["VASP then ran HSE06 on three of the defect's structures and on the perfect cell, with the atoms held. Those are the states that were stable in r²SCAN or might become so, and the hybrid hasn't tested any other charge. The valence-band top is the perfect cell's highest level, moved by r²SCAN's step from its k-point to the true top, and the gap of 3.2 eV is HSE06's by our DFT code. These values leave out spin–orbit coupling, which narrows the ground state's gap by 0.03 eV.", "As the Fermi level rises through the gap, the defect's charge goes from +1 to 0, then −1. (+1/0) lies 2.30 eV above the valence-band top and 0.93 eV below the conduction-band bottom. (0/−1) lies 2.70 eV above the valence-band top and 0.52 eV below the conduction-band bottom.", "At a charge of +1, it has 3 Au at 2.31 Å and 1 F at 2.72 Å, where O had 3 Au at 1.98 to 2.01 Å, and lies 0.5 Å off the site. At a charge of 0, with one unpaired electron and 43% of the atoms' spin on one Au, it has 3 Au at 2.31 to 2.40 Å and 2 F at 2.72 to 2.82 Å, where O had 3 Au at 1.98 to 2.01 Å, and lies 0.7 Å off the site. At a charge of −1, with two unpaired electrons and 51% of the atoms' spin on two Au, it has 3 Au at 2.28 to 2.48 Å, where O had 3 Au at 1.98 to 2.01 Å, and lies 0.7 Å off the site.", "Where a closed shell's last filled and first empty orbitals lay close in energy and were at least partly localised, our DFT code relaxed it in r²SCAN both without spin and as a triplet. For the charge of −1, where they lay 0.16 eV apart, the triplet was then relaxed in VASP too, and there it lies 0.09 eV lower than the closed shell, and so takes its place. So the spin at −1 is unsure in r²SCAN. Our DFT code then ran HSE06 on both spins, each held at its own structure in r²SCAN. The higher spin's energy is VASP's for the closed shell plus our DFT code's difference, and its atoms' spins are our DFT code's, by Hirshfeld's partition. In HSE06 the triplet at −1 is 0.66 eV lower than the closed shell, and takes its place. No state with opposed spins and no net moment was sought.", "At a charge of 0, HSE06 leaves a force of 0.9 eV/Å, net of any in the perfect cell, on an atom, so that state might gain up to some tenths of an eV by relaxing.", "Each charge's spin was chosen at a k-point that splits degenerate levels, and in PBEsol unless another came close there or a triplet was run as above, so a higher one may be the true one. Only the nearest neighbours are listed, so longer bonds may be left out.", "HSE06 often makes so wide a gap too narrow, by a few tenths of an eV or, in the widest, by over 2 eV, so levels may lie further from one edge or both than is given, and one just inside the true gap may be missed."]}, "run_times": {"this_property": ["Our DFT code, r²SCAN single point (18 atoms, 32 k-points): 9 s on 4 vCPUs (AMD EPYC).", "Our DFT code, HSE06 single point with band energies (18 atoms, 32 k-points, bands at 2 k-points): 71 s on 16 vCPUs (AMD EPYC).", "Our DFT code, r²SCAN single point with band energies (18 atoms, 80 k-points, bands at 4 k-points): 12 s on 4 vCPUs (AMD EPYC).", "Our DFT code, r²SCAN DFPT Γ-point phonons, permittivity and Born charges with their ground state (18 atoms, 54 k-points, further k-points of its own for the field's response): 44 s on 16 vCPUs (AMD EPYC).", "pydefect, finite-size charge corrections, 23 runs: 2 to 4 s each on 4 vCPUs, summing to 61 s.", "Our DFT code, r²SCAN relaxation of a supercell's atoms, to compare its spins, 2 runs (72 atoms, 1 k-point): 99 s (4 steps) and 4.3 min (spin-polarised, 5 steps) on 4 vCPUs (AMD EPYC).", "Our DFT code, HSE06 single point of a supercell, to compare its spins, 2 runs (72 atoms, 1 k-point): 4.2 min and 6.0 min (spin-polarised) on 4 vCPUs (Intel Xeon).", "Its runs, timed or not, include those on the perfect crystal, and the semilocal search for the defect's structures."]}}